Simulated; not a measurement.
{"material": "Al0.67Sc0.33N with La on 16.7% of the cation sites, as a (0001) film at -3% biaxial strain", "series": ["Wurtzites with 8 La on cation sites, in a cell of 48 formula units, as a film at -3% strain: the host changes", "Al0.67Sc0.33N with 8 X on cation sites, in a cell of 48 formula units, as a film at -3% strain: the element X changes", "Al0.67Sc0.33N with n La on cation sites, in a cell of 48 formula units, as a film at -3% strain: the number n changes", "Al0.67Sc0.33N with 8 La on cation sites, in a cell of 48 formula units, as a film: the strain changes"], "method": "Plane-wave PAW DFT in our DFT code, with static nuclei, in a neutral periodic cell of 48 formula units, Al24Sc16La8N48. Structures were searched with the learned potential PET-MAD, which also proposed the steps, and relaxed on r²SCAN+rVV10's forces at the k-point (¼, ¼, ¼). Values in r²SCAN, PBEsol and LDA are each relaxed again in that functional, on its own lattice, and HSE06's are single points on the r²SCAN+rVV10 structures. Energies, gaps and charges are taken on four k-points that include Γ, after a search for lower electronic states, which also tries spin in the main method, and in the others if the gap is narrow. A gap is between the last filled and the first empty level there, a defect's included. The smooth cutoff is centred at 570 eV, or 510 eV in HSE06. The film is a bulk cell with no surfaces, whose plane is held at this strain from the same composition's stress-free wurtzite phase (positive is tensile). Its height is free. The cations are in one fixed quasi-random arrangement. VASP 6.6.1 repeated the r²SCAN+rVV10 points at (¼, ¼, ¼) and 600 eV. Coordinations are Hoppe's effective ones, with their weighted bond lengths. The dopants' and vacancies' sites aren't searched again in the reversed state, so it can differ in energy. Uniform reversal is a climbing elastic band on which the columns of atoms along c are held in step. The atoms are otherwise free. A barrier is its top over the starting state. That top wasn't tested for a second unstable direction, so a lower way may lie beside it. The polarisation is half the charge that a reversal moves along c, by Berry phases. Those phases, and the images' and the reversed state's energies, are at (¼, ¼, ¼). The steepest slope is the field along c at which the band's own path would run downhill throughout. Nothing is relaxed in a field, so it only estimates the intrinsic coercive field. Real films switch by nuclei and moving walls, at lower fields. The free path holds no atoms, and its barrier depends on the cell's size. It was searched with PET-MAD, on which its way between the saddles rests. The other methods have only the saddle that is highest in the main one.", "known_errors": ["The checks against measurements give mean differences, for r²SCAN+rVV10 unless another method is named. Our marks were set beforehand. A value's is in brackets, and changes between compositions or stresses have to be within 50% of their size, with 80% going the right way.", "The polarisation, against the remanent one of AlScN, AlBN, AlYN, AlGdN, GaScN and ZnMgO films: 7% off on 15 values (mark 10%); the changes are 37% off; 6 of 6 go the right way. This met our marks.", "The steepest slope of a uniform reversal's energy against its polarisation, in stress-free cells, against alloy films' coercive fields: 4.0 times as large on 9 values (mark 50%). This missed our marks. In clamped AlScN it's 6 times. Films switch by nuclei and moving walls.", "That slope's relative changes, against those of coercive fields: the changes are 39% off; 12 of 14 go the right way. This met our marks.", "Barriers have no measured values. Other dopants weren't checked, nor the effects of vacancies.", "VASP's r²SCAN+rVV10 differs by 1% on 6 barriers (of 228 meV per formula unit on average).", "In undoped crystals, on 24 barriers (of 409 meV per formula unit on average), the differences from the RPA are 3% for r²SCAN+rVV10, 4% for r²SCAN, 8% for PBEsol, 4% for LDA and 2% for HSE06.", "The free path is searched twice, the second time harder, and the lower sound one is kept. ", "Our DFT code warns that the Berry phases' mesh is coarse, but 2×2×4 k-points changed 7 polarisations by 0.2% at most.", "Another quasi-random arrangement of the dopants changed 12 uniform barriers by 4% on average, and 19 meV per formula unit at most."], "starting_state": {"r²SCAN+rVV10": {"a_A": 3.314, "c_A": 5.346, "c_over_a": 1.613, "mean_u": 0.385, "least_and_most_buckling_of_a_column_A": [0.29, 0.83], "volume_per_cation_site_A3": 25.43, "by_element": {"Al": {"coordination": 4.0, "bond_A": 1.911, "bader_charge_e": 2.48}, "Sc": {"coordination": 4.0, "bond_A": 2.09, "bader_charge_e": 1.86}, "La": {"coordination": 4.0, "bond_A": 2.348, "bader_charge_e": 1.79}, "N": {"coordination": 3.4, "bond_A": 1.976, "bader_charge_e": -2.16}}, "mean_stress_in_the_plane_GPa": -5.9}, "gap_eV": {"r²SCAN+rVV10": 2.48, "HSE06": 3.25}}, "uniform_reversal": {"by the layered hexagonal structure": {"motion": "Each buckled layer flattens, and buckles the other way.", "barrier_meV_per_formula_unit": {"r²SCAN+rVV10": 379.0, "r²SCAN": 375.3, "PBEsol": 347.5, "LDA": 351.7, "HSE06": 380.5, "r²SCAN+rVV10 in VASP": 380.4}, "polarisation_uC_per_cm2": {"r²SCAN+rVV10": 112.7, "r²SCAN": 112.5, "PBEsol": 111.8, "LDA": 113.4}, "steepest_slope_as_a_field_there_and_back_MV_per_cm": {"r²SCAN+rVV10": [40.8, 37.9], "r²SCAN": [38.2, 39.1], "PBEsol": [36.2, 38.0], "LDA": [39.1, 40.3]}, "reversed_state's_energy_meV_per_formula_unit": {"r²SCAN+rVV10": 1.1, "r²SCAN": 0.6, "PBEsol": 1.2, "LDA": 1.7}, "r²SCAN+rVV10": {"anions'_mean_travel_against_the_cations_A": 1.231, "effective_charge_of_an_anion_over_that_travel_e": -2.91, "images": {"charge_switched_uC_per_cm2": [0.0, 0.6, 2.4, 8.9, 28.1, 56.9, 89.2, 118.8, 140.7, 165.0, 191.0, 211.6, 221.3, 224.2, 225.4], "energy_meV_per_formula_unit": [0.0, 3.8, 19.4, 59.5, 152.7, 274.1, 353.5, 378.5, 360.5, 298.4, 186.8, 82.5, 29.6, 7.5, 1.1], "largest_force_left_eV_per_A": 0.06}}, "top": {"r²SCAN+rVV10": {"a_A": 3.314, "c_A": 5.226, "c_over_a": 1.577, "mean_u": 0.5072, "least_and_most_buckling_of_a_column_A": [-0.06, 0.02], "volume_per_cation_site_A3": 24.86, "by_element": {"Al": {"coordination": 3.4, "bond_A": 1.842, "bader_charge_e": 2.48}, "Sc": {"coordination": 3.9, "bond_A": 2.064, "bader_charge_e": 1.85}, "La": {"coordination": 3.5, "bond_A": 2.303, "bader_charge_e": 1.77}, "N": {"coordination": 3.0, "bond_A": 1.912, "bader_charge_e": -2.15}}, "mean_stress_in_the_plane_GPa": -18.1}, "gap_eV": {"r²SCAN+rVV10": 2.16, "HSE06": 2.93}}}}, "lowest_free_path_found": {"search": "PET-MAD relaxed 10 paths, towards 1 reversed state. The one that was kept, by its r²SCAN+rVV10 top, began as the route by the layered hexagonal structure, taken by single columns. It has 17 high summits in PET-MAD, of which r²SCAN+rVV10 refined 1.", "barrier_meV_per_formula_unit": {"r²SCAN+rVV10": 40.3, "r²SCAN": 36.9, "PBEsol": 37.6, "LDA": 39.1, "HSE06": 35.7, "r²SCAN+rVV10 in VASP": 40.4}, "PET-MAD": {"deepest_well_on_the_way_under_both_polar_states_meV_per_formula_unit": 6}, "r²SCAN+rVV10": {"barrier_eV_per_cell": 1.93, "barrier_over_the_lowest_uniform_one": 0.11, "columns_at_the_top": {"under a fifth of the way": 9, "on their way": 2, "over four fifths of the way": 13}}, "top": {"r²SCAN+rVV10": {"a_A": 3.314, "c_A": 5.402, "c_over_a": 1.63, "mean_u": 0.5207, "least_and_most_buckling_of_a_column_A": [-0.86, 0.84], "volume_per_cation_site_A3": 25.69, "by_element": {"Al": {"coordination": 3.9, "bond_A": 1.899, "bader_charge_e": 2.48}, "Sc": {"coordination": 4.0, "bond_A": 2.087, "bader_charge_e": 1.86}, "La": {"coordination": 4.0, "bond_A": 2.348, "bader_charge_e": 1.79}, "N": {"coordination": 3.3, "bond_A": 1.964, "bader_charge_e": -2.16}}, "mean_stress_in_the_plane_GPa": -7.2}, "gap_eV": {"r²SCAN+rVV10": 2.65, "HSE06": 3.41}}}, "changes": {"from": "Al0.67Sc0.33N with La on 16.7% of the cation sites, as a (0001) film at 0% biaxial strain", "the barrier to uniform reversal by the layered hexagonal structure, in meV per formula unit": {"r²SCAN+rVV10": 124.8, "r²SCAN": 117.7, "PBEsol": 130.5, "LDA": 135.8, "HSE06": 125.1, "methods_agree_on_the_sign": "yes"}, "the barrier on the lowest free path found, in meV per formula unit": {"r²SCAN+rVV10": 4.6, "r²SCAN": 3.9, "PBEsol": 5.2, "LDA": 4.5, "HSE06": 4.4, "methods_agree_on_the_sign": "yes"}, "the polarisation that reverses by the layered hexagonal structure, in μC/cm²": {"r²SCAN+rVV10": 17.3, "r²SCAN": 16.9, "PBEsol": 18.2, "LDA": 18.9, "methods_agree_on_the_sign": "yes"}}, "r²SCAN+rVV10_structure_at_the_top_by_the_layered_hexagonal_structure": {"cell_A": [[9.943, 0.0, 0.0], [0.0, 11.481, 0.0], [0.0, 0.0, 10.453]], "fractional_positions": {"Al": "0.9951 0.0121 0.0194; 0.1573 0.2469 0.9747; 0.9995 0.1616 0.2123; 0.0109 0.9968 0.4032; 0.9835 0.1452 0.7213; 0.1718 0.9358 0.1873; 0.0293 0.4963 0.4574; 0.9888 0.6829 0.7482; 0.1518 0.9335 0.7533; 0.3370 0.1597 0.2149; 0.5113 0.3993 0.2512; 0.5126 0.2348 0.4589; 0.3450 0.5051 0.0163; 0.4669 0.7468 0.0131; 0.5020 0.9258 0.1789; 0.4806 0.7516 0.4114; 0.4901 0.9198 0.7781; 0.8473 0.2485 0.0163; 0.6608 0.1702 0.1817; 0.8321 0.2535 0.4040; 0.6689 0.1647 0.7628; 0.8137 0.9253 0.1759; 0.6788 0.4787 0.4367; 0.8367 0.9193 0.7705", "Sc": "0.1933 0.3997 0.2167; 0.0309 0.5065 0.9934; 0.1431 0.7605 0.9712; 0.1246 0.7894 0.4856; 0.3241 0.0077 0.9699; 0.4876 0.2599 0.9814; 0.3700 0.9756 0.4870; 0.3371 0.1627 0.7339; 0.5344 0.4002 0.6510; 0.2985 0.6779 0.2244; 0.3621 0.5232 0.4335; 0.2926 0.6737 0.7090; 0.6632 0.0103 0.9715; 0.8554 0.4167 0.2104; 0.7980 0.7552 0.9722; 0.6262 0.6492 0.2044", "La": "0.1637 0.2209 0.4776; 0.2355 0.4151 0.7543; 0.9664 0.6860 0.2450; 0.7217 0.0101 0.4939; 0.8943 0.4029 0.6956; 0.6762 0.4873 0.9149; 0.7925 0.7272 0.4879; 0.6087 0.6727 0.7020", "N": "0.9908 0.9972 0.2076; 0.1722 0.2219 0.2366; 0.9563 0.1433 0.4265; 0.1900 0.4267 0.4701; 0.9873 0.9934 0.7241; 0.1343 0.2314 0.7233; 0.0054 0.1691 0.0182; 0.2016 0.4005 0.0044; 0.0374 0.5016 0.1938; 0.1481 0.7848 0.2078; 0.9997 0.6425 0.5073; 0.1775 0.9627 0.4553; 0.0643 0.5380 0.7638; 0.1328 0.7793 0.7538; 0.9704 0.6750 0.9938; 0.1486 0.9366 0.9943; 0.3416 0.0048 0.2023; 0.4917 0.2442 0.1966; 0.3801 0.1479 0.5152; 0.5120 0.3914 0.4384; 0.3251 0.9926 0.7619; 0.5178 0.2487 0.7516; 0.3139 0.1767 0.9423; 0.4869 0.4254 0.9740; 0.3647 0.5007 0.2351; 0.4693 0.7712 0.2064; 0.3065 0.7003 0.4424; 0.5479 0.8793 0.4856; 0.4231 0.5312 0.7250; 0.4352 0.7808 0.7280; 0.3106 0.6592 0.9974; 0.4960 0.9050 0.9810; 0.6585 0.0116 0.2043; 0.8307 0.2380 0.2082; 0.6795 0.1962 0.4609; 0.8692 0.4127 0.4226; 0.6621 0.9970 0.7657; 0.8284 0.2177 0.7213; 0.6800 0.1847 0.9910; 0.8722 0.3997 0.9819; 0.6711 0.4735 0.2278; 0.7695 0.7747 0.2049; 0.5922 0.6258 0.4164; 0.9157 0.8788 0.4639; 0.7018 0.4915 0.6290; 0.8257 0.7603 0.7653; 0.6204 0.6657 0.9869; 0.8406 0.9332 0.9920"}}, "run_times": ["one route's r²SCAN+rVV10 relaxations and elastic bands in our DFT code, with starts and steps from PET-MAD (96 atoms): 2,245 s on 8 vCPUs (Intel Xeon).", "a search for paths with PET-MAD, and its r²SCAN+rVV10 saddles in our DFT code, 2 runs (96 atoms): 2,470 to 5,048 s each on 16 vCPUs (AMD EPYC, Intel Xeon).", "r²SCAN+rVV10 single points in our DFT code, with a search for lower electronic states and Bader charges (96 atoms): 770 s on 8 vCPUs (Intel Xeon).", "the phases, bands and saddle relaxed again in r²SCAN, in our DFT code, with steps from PET-MAD (96 atoms): 2,278 s on 8 vCPUs (Intel Xeon).", "r²SCAN single points in our DFT code, with a search for lower electronic states (96 atoms): 415 s on 8 vCPUs (Intel Xeon).", "the phases, bands and saddle relaxed again in PBEsol, in our DFT code, with steps from PET-MAD (96 atoms): 2,643 s on 8 vCPUs (Intel Xeon).", "PBEsol single points in our DFT code, with a search for lower electronic states (96 atoms): 106 s on 8 vCPUs (Intel Xeon).", "the phases, bands and saddle relaxed again in LDA, in our DFT code, with steps from PET-MAD (96 atoms): 2,869 s on 8 vCPUs (Intel Xeon).", "LDA single points in our DFT code, with a search for lower electronic states (96 atoms): 51 s on 8 vCPUs (AMD EPYC).", "HSE06 single points in our DFT code, with a search for lower electronic states (96 atoms): 1,117 s on 16 vCPUs (Intel Xeon).", "r²SCAN+rVV10 single points in our DFT code, with a search for lower electronic states and Berry phases (96 atoms): 822 s on 8 vCPUs (Intel Xeon).", "r²SCAN single points in our DFT code, with a search for lower electronic states and Berry phases (96 atoms): 557 s on 8 vCPUs (AMD EPYC).", "PBEsol single points in our DFT code, with a search for lower electronic states and Berry phases (96 atoms): 180 s on 8 vCPUs (Intel Xeon).", "LDA single points in our DFT code, with a search for lower electronic states and Berry phases (96 atoms): 243 s on 8 vCPUs (Intel Xeon)."]}